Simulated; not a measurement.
{"formula": "SrRhAlSi2", "space_group": "I-4m2", "property": "band gap", "method": {"name": "HSE06, without phonons or spin–orbit coupling", "program": "dft", "known_error": "In our tests HSE06 closed several narrow gaps, of up to 0.3 eV, and an optical one of 0.75 eV. A zero can also be false where the real crystal has a lower symmetry."}, "values": {"band_gap_eV": 0.0}, "structure": {"cell": {"a": 4.104, "c": 10.751}, "sites": [["Sr", "2a", 0, 0, 0], ["Rh", "2c", 0, 0.5, 0.25], ["Al", "2d", 0, 0.5, 0.75], ["Si", "4e", 0, 0, 0.3821]], "relaxed_in": "r²SCAN", "starting_structure": "a calculated one from the Alexandria database"}, "ground_state": {"method": "r²SCAN", "program": "dft", "energy_above_hull_meV_per_atom": 63, "band_gap_eV": 0.0, "magnetic_order": "none"}, "run_times": {"this_property": ["HSE06 single point with band energies (5 atoms, 243 k-points, bands at 6 k-points): 17 s on 16 vCPUs (AMD EPYC)."]}}